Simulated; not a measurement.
{"formula": "Zn2SiO4", "space_group": "R-3", "property": "infrared spectrum", "method": {"name": "r²SCAN, from the harmonic vibrations at Γ and the Born charges", "program": "dft", "known_error": "In our tests of r²SCAN on 200 measured infrared and Raman lines of 41 crystals, half of the frequencies were within 1.6% and nine in ten within 7%, soft ones worst, but no intensity was compared with a measurement."}, "notes": ["By symmetry, the optical modes are 21Ag + 21Eg, seen in Raman spectra alone; and 20Au + 20Eu, seen in infrared spectra alone.", "The lines are at their harmonic, transverse frequencies. Stability away from Γ wasn't calculated. Only some are described one by one, mostly the strongest. Intensities are areas, averaged over directions and for a mole of the formula as it's written. A relative one has the largest as 100, and is null where symmetry forbids the line. Brackets give the direction of the field that is absorbed. Only the main shares of the kinetic energy are given. A line with no motion named may still stretch bonds.", "The remaining notes are on the crystal's structure and ground state.", "The gap in r²SCAN is typically 20 to 30% too narrow, by our tests."], "structure": {"cell": {"a": 13.944, "c": 9.288}, "sites": [["Zn", "18f", 0.0171, 0.2095, 0.0844], ["Zn", "18f", 0.0222, 0.2144, 0.4184], ["Si", "18f", 0.0155, 0.2114, 0.7504], ["O", "18f", 0.0035, 0.3219, 0.7488], ["O", "18f", 0.0771, 0.2058, 0.8965], ["O", "18f", 0.0821, 0.208, 0.6068], ["O", "18f", 0.1049, 0.2153, 0.2501]], "relaxed_in": "r²SCAN", "starting_structure": "a measured one from the Crystallography Open Database"}, "values": {"infrared_active_lines": 40, "strongest_line_cm-1": 891, "its_intensity_km_per_mol": 1209, "total_intensity_km_per_mol": 4123, "highest_polar_longitudinal_frequency_cm-1": 1005, "lines": [{"frequency_cm-1": 75, "symmetry": "Ag", "relative_intensity": null, "raman_active": true, "kinetic_energy": "Zn 69%, O 21%"}, {"frequency_cm-1": 250, "symmetry": "Eu (⊥ c)", "relative_intensity": 24, "raman_active": false, "kinetic_energy": "O 49%, Zn 45%"}, {"frequency_cm-1": 571, "symmetry": "Au (∥ c)", "relative_intensity": 20, "raman_active": false, "kinetic_energy": "O 84%", "motion": "bends SiO₄ groups"}, {"frequency_cm-1": 574, "symmetry": "Eu (⊥ c)", "relative_intensity": 28, "raman_active": false, "kinetic_energy": "O 85%", "motion": "bends SiO₄ groups"}, {"frequency_cm-1": 867, "symmetry": "Au (∥ c)", "relative_intensity": 13, "raman_active": false, "kinetic_energy": "O 90%", "motion": "stretches Si–O"}, {"frequency_cm-1": 868, "symmetry": "Eu (⊥ c)", "relative_intensity": 15, "raman_active": false, "kinetic_energy": "O 93%", "motion": "stretches Si–O"}, {"frequency_cm-1": 891, "symmetry": "Eu (⊥ c)", "relative_intensity": 100, "raman_active": false, "kinetic_energy": "O 66%, Si 34%", "motion": "stretches Si–O antisymmetrically"}, {"frequency_cm-1": 912, "symmetry": "Au (∥ c)", "relative_intensity": 47, "raman_active": false, "kinetic_energy": "O 64%, Si 36%", "motion": "stretches Si–O antisymmetrically"}, {"frequency_cm-1": 933, "symmetry": "Eu (⊥ c)", "relative_intensity": 12, "raman_active": false, "kinetic_energy": "O 62%, Si 38%", "motion": "stretches Si–O antisymmetrically"}, {"frequency_cm-1": 976, "symmetry": "Eu (⊥ c)", "relative_intensity": 6, "raman_active": false, "kinetic_energy": "O 60%, Si 40%", "motion": "stretches Si–O antisymmetrically"}], "all_absorbing_lines_cm-1": [75, 96, 111, 126, 137, 141, 148, 158, 182, 197, 210, 212, 225, 245, 250, 252, 257, 292, 375, 376, 388, 397, 456, 456, 478, 505, 571, 574, 581, 591, 599, 608, 867, 868, 891, 893, 912, 933, 955, 976], "their_relative_intensities": [0, 0, 0, 0, 0, 3, 0, 4, 0, 0, 4, 2, 3, 0, 24, 0, 5, 0, 12, 3, 8, 1, 2, 0, 0, 0, 20, 28, 3, 7, 0, 9, 13, 15, 100, 8, 47, 12, 0, 6]}, "ground_state": {"method": "r²SCAN", "program": "dft", "energy_above_hull_meV_per_atom": 0, "magnetic_order": "none"}, "notes_on_the_results": {"notes": ["The Born charges, as means over directions and each element's atoms, are 2.11 for Zn, 3.14 for Si and −1.84 for O."]}, "run_times": {"this_property": ["r²SCAN DFPT Γ-point phonons, permittivity and Born charges with their ground state (42 atoms, 3×3×3 k-mesh, 4×4×4 k-mesh for the field's response in a reduced basis): 49 min on 16 vCPUs (AMD EPYC)."]}}